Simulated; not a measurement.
{"material": "Fe(110) on Ni₂B(101) (CuAl₂ structure)", "family": "metal films on borides", "design": {"metal": "Fe(110)", "substrate": "Ni2B(101)"}, "interface": "Fe(110) on Ni₂B(101) (CuAl₂ structure)", "metal_structure": "bcc", "model": "A clean film on a clean face, at 0 K. It is strained to a common cell with at least six of its atoms to a layer, and never to a smaller one or a multiple of that, even where the two lattices match, so it usually meets the face at many different sites. The work of adhesion is the work to part them, or twice the metal's surface energy if that is less. The contact angle follows from it by the Young–Dupré equation.", "method": "r²SCAN+rVV10 with PAW at 450 eV, in the DFT code. The learned potential PET-MAD searched for the face's reconstruction and the film's placing, and DFT relaxed the lowest that it found, with the ceramic's lower half held and the film's outer layers rigid. There is no dipole correction. Each material's crystal and surface energy, and an insulator's band edges, were calculated once beforehand, and aren't among this design's timed runs.", "check_against_measurements": {"summary": "The work of adhesion was compared with published wetting, mostly read at second hand (Samsonov 1973, Passerone 2006 and 2007, and others). Nearly all is of liquid drops, whose works were divided by 0.78, the median ratio of the liquids' measured tensions to the calculated surface energies. On 18 pairs, changes were 1.21 J/m² off, against 1.36 for predicting none. All 18 were calculated to wet fully, though 13 were measured at over 90°, perhaps on oxidised faces. Each value is then twice the metal's surface energy, whatever the substrate. With one disputed pair, Cu on TiB₂, the method is no better than predicting no change. The height is unchecked. Those pairs are all on TiB₂, ZrB₂ and HfB₂, so the other borides are unchecked, as are films of Sb, Bi and compounds.", "properties": {"work of adhesion": {"bar": "missed, with an error in a change of 1.21 J/m² where at most 0.45 was allowed, and 55% of signs right where 80% were needed", "least_change_taken_as_resolved": "1.3 J/m²"}}}, "warnings": ["PET-MAD has no spin and distorts iron films, so this placing is little better than random. A defect left in the film can lower the work by about 0.25 J/m².", "The pair was screened for reactions by a potential with no spin, which can miss this metal's."], "work_of_adhesion_J_per_m2": 4.59, "work_to_part_J_per_m2": 4.59, "work_to_part_before_sides_relax_J_per_m2": 4.95, "work_to_part_by_PET_MAD_J_per_m2": 4.62, "contact_angle_degrees": 52, "metal_surface_energy_J_per_m2": 2.84, "ceramic_surface_energy_mean_of_both_faces_J_per_m2": 2.85, "first_layer_above_highest_ceramic_atom_angstrom": 1.78, "first_layer_to_nearest_ceramic_atom": {"Fe–Ni": {"least_angstrom": 2.19, "mean_angstrom": 2.38}, "Fe–B": {"least_angstrom": 2.2, "mean_angstrom": 2.41}}, "in_the_top_angstrom_of_a_cell_of_the_bare_face": "2 Ni and 1 B", "area_angstrom2": 63.6, "film_principal_strains": [0.0391, -0.0339], "angle_as_laid_between_film_shortest_in_plane_bond_and_face_shortest_repeat_degrees": 25.0, "k_mesh": [5, 2, 1], "crystals": ["Ni₂B is indexed in I4/mcm, with a = 4.919 Å, c = 4.199 Å, as DFT relaxed it. It started from the Crystallography Open Database's entry 1511265, which PET-MAD relaxed first."], "structure_relaxed_by_PET_MAD": {"cell_angstrom": [[2.978, 3.915, 0.0], [-10.296, 7.831, 0.0], [0.0, 0.0, 26.681]], "elements": ["Ni", "Ni", "Ni", "Ni", "B", "B", "B", "B", "Ni", "Ni", "Ni", "Ni", "Ni", "Ni", "Ni", "Ni", "B", "B", "B", "B", "Ni", "Ni", "Ni", "Ni", "Ni", "Ni", "Ni", "Ni", "B", "B", "B", "B", "Ni", "Ni", "Ni", "Ni", "Ni", "Ni", "Ni", "Ni", "B", "B", "B", "B", "Ni", "Ni", "Ni", "Ni", "Ni", "Ni", "Ni", "Ni", "B", "B", "B", "B", "Ni", "Ni", "Ni", "Ni", "Ni", "Ni", "Ni", "Ni", "B", "B", "B", "B", "Ni", "Ni", "Ni", "Ni", "Fe", "Fe", "Fe", "Fe", "Fe", "Fe", "Fe", "Fe", "Fe", "Fe", "Fe", "Fe", "Fe", "Fe", "Fe", "Fe", "Fe", "Fe", "Fe", "Fe", "Fe", "Fe", "Fe", "Fe", "Fe", "Fe", "Fe", "Fe", "Fe", "Fe", "Fe", "Fe", "Fe", "Fe", "Fe", "Fe", "Fe", "Fe", "Fe", "Fe", "Fe", "Fe", "Fe", "Fe"], "positions_angstrom": [[-2.849, 7.312, 5.5], [-6.912, 7.312, 5.5], [2.299, 3.397, 5.5], [-1.764, 3.397, 5.5], [-4.889, 6.822, 5.764], [-8.952, 6.822, 5.764], [0.259, 2.906, 5.764], [-3.804, 2.906, 5.764], [-3.89, 4.948, 5.913], [-4.975, 8.863, 5.913], [-9.038, 8.863, 5.913], [0.173, 4.948, 5.913], [-1.871, 5.538, 6.981], [-5.934, 5.538, 6.981], [-7.019, 9.453, 6.981], [-0.786, 1.622, 6.981], [-5.967, 7.643, 7.244], [-10.03, 7.643, 7.244], [-0.819, 3.727, 7.244], [-4.882, 3.727, 7.244], [-3.939, 7.116, 7.56], [-8.002, 7.116, 7.56], [1.209, 3.201, 7.56], [-2.854, 3.201, 7.56], [-3.942, 5.039, 8.609], [-5.027, 8.955, 8.609], [-9.09, 8.955, 8.609], [0.121, 5.039, 8.609], [-1.905, 4.539, 8.866], [-5.968, 4.539, 8.866], [-7.053, 8.454, 8.866], [-0.82, 0.624, 8.866], [-1.963, 6.631, 9.126], [-6.026, 6.631, 9.126], [-7.111, 10.546, 9.126], [-0.878, 2.716, 9.126], [-4.021, 7.207, 10.205], [-8.086, 7.227, 10.228], [1.131, 3.294, 10.238], [-2.928, 3.25, 10.212], [-2.989, 5.348, 10.46], [-7.064, 5.384, 10.495], [-8.142, 9.318, 10.512], [-1.912, 1.457, 10.514], [-5.022, 4.85, 10.716], [-6.116, 8.81, 10.744], [0.113, 0.966, 10.752], [-0.956, 4.817, 10.736], [-2.024, 6.679, 11.745], [-6.08, 6.703, 11.749], [-7.16, 10.642, 11.867], [-0.974, 2.765, 11.91], [-4.092, 6.178, 12.01], [-5.146, 10.111, 12.067], [1.056, 2.265, 12.071], [-0.066, 6.155, 12.095], [-3.059, 4.34, 12.33], [-4.175, 8.277, 12.368], [-8.193, 8.324, 12.376], [0.957, 4.366, 12.398], [-5.109, 4.977, 13.382], [-6.166, 8.972, 13.544], [0.021, 1.023, 13.518], [-1.122, 4.911, 13.548], [-5.136, 7.048, 13.948], [-6.25, 11.036, 13.89], [-0.131, 3.182, 13.865], [-1.189, 7.059, 13.69], [-3.147, 6.466, 13.759], [-7.133, 6.618, 13.806], [-8.366, 10.436, 13.887], [-2.217, 2.539, 13.959], [-7.097, 13.844, 15.603], [-7.279, 11.458, 15.75], [-5.166, 12.386, 15.235], [-8.707, 15.434, 15.809], [-9.41, 12.282, 15.264], [-10.838, 16.187, 15.256], [-11.747, 13.984, 15.604], [-13.204, 17.202, 15.541], [-11.046, 18.744, 15.829], [-15.697, 17.857, 15.636], [-13.231, 19.596, 15.703], [-5.98, 15.035, 17.319], [-6.185, 12.681, 17.376], [-6.826, 9.814, 17.375], [-7.752, 16.538, 17.339], [-8.477, 13.513, 17.36], [-10.213, 17.242, 17.371], [-10.371, 14.907, 17.259], [-12.469, 18.199, 17.444], [-12.444, 15.802, 17.188], [-14.716, 19.135, 17.334], [-14.746, 16.644, 17.323], [-6.94, 13.824, 19.163], [-7.358, 11.332, 19.163], [-4.797, 12.756, 19.163], [-9.083, 14.891, 19.163], [-9.5, 12.4, 19.163], [-11.225, 15.959, 19.163], [-11.643, 13.468, 19.163], [-13.368, 17.027, 19.163], [-10.808, 18.451, 19.163], [-15.511, 18.095, 19.163], [-12.95, 19.518, 19.163], [-5.66, 14.535, 21.181], [-6.078, 12.044, 21.181], [-6.495, 9.552, 21.181], [-7.803, 15.603, 21.181], [-8.22, 13.112, 21.181], [-9.945, 16.671, 21.181], [-10.363, 14.179, 21.181], [-12.088, 17.739, 21.181], [-12.506, 15.247, 21.181], [-14.231, 18.807, 21.181], [-14.648, 16.315, 21.181]]}, "structure_relaxed_by_DFT": {"cell_angstrom": [[2.978, 3.915, 0.0], [-10.296, 7.831, 0.0], [0.0, 0.0, 26.681]], "elements": ["Ni", "Ni", "Ni", "Ni", "B", "B", "B", "B", "Ni", "Ni", "Ni", "Ni", "Ni", "Ni", "Ni", "Ni", "B", "B", "B", "B", "Ni", "Ni", "Ni", "Ni", "Ni", "Ni", "Ni", "Ni", "B", "B", "B", "B", "Ni", "Ni", "Ni", "Ni", "Ni", "Ni", "Ni", "Ni", "B", "B", "B", "B", "Ni", "Ni", "Ni", "Ni", "Ni", "Ni", "Ni", "Ni", "B", "B", "B", "B", "Ni", "Ni", "Ni", "Ni", "Ni", "Ni", "Ni", "Ni", "B", "B", "B", "B", "Ni", "Ni", "Ni", "Ni", "Fe", "Fe", "Fe", "Fe", "Fe", "Fe", "Fe", "Fe", "Fe", "Fe", "Fe", "Fe", "Fe", "Fe", "Fe", "Fe", "Fe", "Fe", "Fe", "Fe", "Fe", "Fe", "Fe", "Fe", "Fe", "Fe", "Fe", "Fe", "Fe", "Fe", "Fe", "Fe", "Fe", "Fe", "Fe", "Fe", "Fe", "Fe", "Fe", "Fe", "Fe", "Fe", "Fe", "Fe"], "positions_angstrom": [[-2.849, 7.312, 5.5], [-6.912, 7.312, 5.5], [2.299, 3.397, 5.5], [-1.764, 3.397, 5.5], [-4.889, 6.822, 5.764], [-8.952, 6.822, 5.764], [0.259, 2.906, 5.764], [-3.804, 2.906, 5.764], [-3.89, 4.948, 5.913], [-4.975, 8.863, 5.913], [-9.038, 8.863, 5.913], [0.173, 4.948, 5.913], [-1.871, 5.538, 6.981], [-5.934, 5.538, 6.981], [-7.019, 9.453, 6.981], [-0.786, 1.622, 6.981], [-5.967, 7.643, 7.244], [-10.03, 7.643, 7.244], [-0.819, 3.727, 7.244], [-4.882, 3.727, 7.244], [-3.939, 7.116, 7.56], [-8.002, 7.116, 7.56], [1.209, 3.201, 7.56], [-2.854, 3.201, 7.56], [-3.942, 5.039, 8.609], [-5.027, 8.955, 8.609], [-9.09, 8.955, 8.609], [0.121, 5.039, 8.609], [-1.905, 4.539, 8.866], [-5.968, 4.539, 8.866], [-7.053, 8.454, 8.866], [-0.82, 0.624, 8.866], [-1.963, 6.631, 9.126], [-6.026, 6.631, 9.126], [-7.111, 10.546, 9.126], [-0.878, 2.716, 9.126], [-4.028, 7.22, 10.208], [-8.082, 7.225, 10.239], [1.132, 3.273, 10.21], [-2.933, 3.257, 10.184], [-3.0, 5.358, 10.443], [-7.062, 5.396, 10.493], [-8.132, 9.309, 10.502], [-1.906, 1.446, 10.481], [-5.031, 4.872, 10.718], [-6.102, 8.813, 10.754], [0.129, 0.94, 10.739], [-0.963, 4.816, 10.717], [-2.029, 6.688, 11.705], [-6.073, 6.719, 11.787], [-7.156, 10.638, 11.872], [-0.947, 2.757, 11.837], [-4.077, 6.189, 12.026], [-5.132, 10.13, 12.086], [1.067, 2.256, 12.04], [-0.049, 6.145, 12.006], [-3.046, 4.343, 12.291], [-4.124, 8.29, 12.376], [-8.173, 8.334, 12.398], [0.999, 4.355, 12.338], [-5.067, 4.948, 13.408], [-6.108, 8.976, 13.573], [0.03, 1.028, 13.546], [-1.072, 4.856, 13.46], [-5.086, 7.017, 13.738], [-6.214, 11.036, 13.795], [-0.11, 3.128, 13.779], [-1.13, 7.005, 13.572], [-3.05, 6.411, 13.769], [-7.107, 6.641, 13.858], [-8.39, 10.482, 13.878], [-2.184, 2.505, 13.841], [-6.97, 13.866, 15.71], [-7.346, 11.354, 15.748], [-4.952, 12.598, 15.464], [-8.905, 15.191, 15.778], [-9.487, 12.441, 15.462], [-11.096, 16.136, 15.488], [-11.586, 13.763, 15.616], [-13.342, 17.079, 15.636], [-10.931, 18.603, 15.838], [-15.649, 17.972, 15.745], [-13.075, 19.492, 15.702], [-5.69, 14.598, 17.679], [-6.11, 12.105, 17.683], [-6.581, 9.557, 17.678], [-7.76, 15.764, 17.712], [-8.262, 13.187, 17.65], [-9.946, 16.801, 17.647], [-10.339, 14.325, 17.652], [-12.137, 17.801, 17.723], [-12.477, 15.366, 17.662], [-14.295, 18.836, 17.687], [-14.684, 16.373, 17.685], [-6.976, 13.92, 19.688], [-7.394, 11.428, 19.688], [-4.834, 12.852, 19.688], [-9.119, 14.988, 19.688], [-9.537, 12.496, 19.688], [-11.262, 16.055, 19.688], [-11.679, 13.564, 19.688], [-13.404, 17.123, 19.688], [-10.844, 18.547, 19.688], [-15.547, 18.191, 19.688], [-12.987, 19.615, 19.688], [-5.696, 14.632, 21.706], [-6.114, 12.14, 21.706], [-6.531, 9.649, 21.706], [-7.839, 15.7, 21.706], [-8.256, 13.208, 21.706], [-9.982, 16.767, 21.706], [-10.399, 14.276, 21.706], [-12.124, 17.835, 21.706], [-12.542, 15.344, 21.706], [-14.267, 18.903, 21.706], [-14.684, 16.411, 21.706]]}, "run_times": ["search of a film's placings with PET-MAD (116 atoms): 179 s on 16 vCPUs (AMD EPYC).", "r²SCAN+rVV10 relaxation of a slab (116 atoms): 1,416 s on 60 vCPUs (AMD EPYC).", "r²SCAN+rVV10 relaxation of a slab, 5 runs (44 to 72 atoms): 98 to 484 s each on 16 vCPUs (AMD EPYC, Intel Xeon)."]}